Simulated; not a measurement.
{"material": "Pm-3m TmMg(100) on Fm-3m Cu(100)", "family": "joints between two conductors", "design": {"substrate": "Cu", "film": "TmMg", "fit": 1}, "method": "One abrupt interface between two stoichiometric slabs in vacuum, at 0 K, with the film strained to the substrate. Indices are on the axes of each space group's standard setting. Each crystal was relaxed beforehand in r²SCAN+rVV10 in VASP. The learned potential PET-MAD ranked its faces and endings, and with D3 chose the arrangement, and but for magnetic metals and some other magnets set the film's thinning and inner displacements and each slab's far face, which DFT holds as they are. r²SCAN+rVV10 in our DFT code (PAW, 480 eV, dipole correction) relaxed up to 6 Å on each side of the interface, and the same atoms of each slab alone, for up to three pairs of endings. The values are those of the pair with the highest work of separation less the cost of its two cuts, which is the potential's less what the bare slabs gain in DFT.", "check_against_measurements": {"summary": "The works were compared with published values for 30 pairs. The 6 pairs of solid elements, whose values rest on estimated surface energies, were 0.27 J/m² off (root mean square), but the 24 of a metal on a carbide, nitride or boride, mostly measured as liquid drops and then raised by 28% (the median by which the solid metals' calculated surface energies exceed their liquids' measured surface tensions), were 1.3 J/m² too high on average, and their differences hardly beat predicting none (1.15 against 1.26 J/m²). The work functions of 41 faces, nearly all of elements, were 0.31 eV off, and 0.11 eV too low on average. Works between other compounds, and the distance, are unchecked. About a fifth of the library was added after this comparison: most of its magnets, ordered alloys and semimetals, every crystal of over 24 atoms, and those with Pr, Nd or a noble gas.", "properties": {"work of separation": {"bar": "missed, with an error in a change of 1.18 J/m², against a bar of 0.45 and 1.44 for predicting no change", "least_change_taken_as_resolved": "1.45 J/m²"}, "contact potential": {"bar": "missed, with an error in a change of 0.41 eV, against a bar of 0.30 and 0.82 for predicting no change", "least_change_taken_as_resolved": "0.45 eV"}}}, "warnings": ["The 4f electrons of Tm are held in the core, as for a trivalent atom, by pslibrary's PAW files with an added f projector that was set by agreement with VASP.", "Nothing tests how far the two crystals would react in time, or whether this interface could be grown. Other faces, endings or oxygen contents can give very different values."], "caution": "Some of these results are doubtful; see the notes after them.", "substrate": {"formula": "Cu", "space_group": "Fm-3m", "lattice_lengths_A": [3.569, 3.569, 3.569], "face": "(100)", "cells_in_the_ending": 1, "outer_planes_before_relaxing": "Cu, Cu at 1.8 Å", "bare_work_function_eV": 4.56}, "film": {"formula": "TmMg", "space_group": "Pm-3m", "lattice_lengths_A": [3.736, 3.736, 3.736], "face": "(100)", "cells_in_the_ending": 1, "outer_planes_before_relaxing": "Tm, Mg at 1.9 Å", "on_the_relaxed_bare_face": "each element's outermost atom lies at a depth of 0.0 Å for Tm and 1.8 Å for Mg", "note": "The lattice lengths are the unstrained crystal's, and the bare levels the strained film's.", "bare_work_function_eV": 3.14}, "fit": "4 cells of TmMg(100) on 9 of Cu(100), with [001] along [011], in 57.3 Å² and 95 atoms; the film is strained by +1.3% and +1.3% in the plane and −1.5% along its normal", "values": {"work_of_separation_J_per_m2": 2.89, "shortest_distance_across_A": 2.56, "contact_potential_eV": -1.42}, "standard_errors": {}, "definitions": {"work_of_separation_J_per_m2": "The energy to part the interface into two relaxed slabs, with the film still strained.", "shortest_distance_across_A": "The shortest distance between an atom of the substrate and one of the film.", "contact_potential_eV": "The film's work function less the substrate's, on the bare faces that join."}, "search": ["the learned potential PET-MAD, with D3's dispersion, relaxed 32 placings of 2 pairs of endings, and has a work of separation of 2.86 J/m² for this one", "TmMg ends, before relaxing and in one cell of its face, in Tm, Mg at 1.9 Å", "the potential has no spin, and was given Y in place of Tm"], "other_endings": ["in the same DFT with TmMg ending in Mg, Tm at 1.9 Å, which ranks 0.73 J/m² behind: contact potential −0.99 eV and work of separation 2.17 J/m², with a bare work function of 3.57 eV for TmMg and Mg–Cu nearest across (its joined cell's furthest atom, of Tm, moved 0.85 Å)"], "bonding": "shortest distance across 2.56 Å (Tm–Cu, the film's atom first); contacts within 1.17 times their covalent radii and 0.7 Å of both atoms' shortest: Tm–Cu 27.9 per nm² at 2.56–3.20 Å", "structure": {"cell_A": [[7.572, 0.0, 0.0], [0.0, 7.572, 0.0], [0.0, 0.0, 40.32]], "symbols": "Cu Cu Cu Cu Cu Cu Cu Cu Cu Cu Cu Cu Cu Cu Cu Cu Cu Cu Cu Cu Cu Cu Cu Cu Cu Cu Cu Cu Cu Cu Cu Cu Cu Cu Cu Cu Cu Cu Cu Cu Cu Cu Cu Cu Cu Cu Cu Cu Cu Cu Cu Cu Cu Cu Cu Cu Cu Cu Cu Cu Cu Cu Cu Mg Tm Mg Tm Mg Tm Mg Tm Mg Tm Mg Tm Mg Tm Mg Tm Mg Tm Mg Tm Mg Tm Mg Tm Mg Tm Mg Tm Mg Tm Mg Tm", "substrate_atoms": 63, "positions_from_the_learned_potential_A": [[0.0, 7.57, 7.11], [1.26, 1.26, 8.83], [0.0, 0.0, 10.61], [1.26, 1.26, 12.36], [7.54, 7.57, 14.11], [1.2, 1.32, 15.77], [0.1, 0.02, 17.57], [0.0, 2.52, 7.11], [1.26, 3.78, 8.83], [0.0, 2.52, 10.61], [1.26, 3.79, 12.36], [7.54, 2.56, 14.13], [1.22, 3.78, 15.98], [0.09, 2.45, 17.92], [0.0, 5.05, 7.11], [1.26, 6.31, 8.83], [0.0, 5.05, 10.61], [1.26, 6.31, 12.36], [7.54, 5.01, 14.13], [1.19, 6.23, 15.8], [0.08, 5.15, 17.99], [2.52, 7.57, 7.11], [3.79, 1.26, 8.83], [2.52, 0.0, 10.61], [3.79, 1.26, 12.36], [2.52, 7.56, 14.1], [3.84, 1.32, 15.73], [2.53, 7.56, 17.21], [2.52, 2.52, 7.11], [3.79, 3.78, 8.83], [2.52, 2.52, 10.61], [3.79, 3.79, 12.36], [2.52, 2.56, 14.1], [3.83, 3.79, 15.94], [2.54, 2.39, 17.54], [2.52, 5.05, 7.11], [3.79, 6.31, 8.83], [2.52, 5.05, 10.61], [3.79, 6.31, 12.36], [2.52, 5.01, 14.11], [3.85, 6.24, 15.76], [2.54, 5.14, 17.56], [5.05, 7.57, 7.11], [6.31, 1.26, 8.83], [5.05, 0.0, 10.61], [6.31, 1.26, 12.36], [5.08, 7.57, 14.1], [6.32, 1.32, 15.94], [4.93, 0.03, 17.52], [5.05, 2.52, 7.11], [6.31, 3.78, 8.83], [5.05, 2.52, 10.61], [6.31, 3.79, 12.36], [5.09, 2.56, 14.11], [6.32, 3.81, 16.14], [4.96, 2.45, 17.81], [5.05, 5.05, 7.11], [6.31, 6.31, 8.83], [5.05, 5.05, 10.61], [6.31, 6.31, 12.36], [5.09, 5.01, 14.12], [6.31, 6.27, 15.97], [4.96, 5.16, 17.9], [0.49, 1.79, 33.21], [6.16, 3.69, 31.25], [0.49, 1.79, 29.33], [6.17, 3.69, 27.45], [0.49, 1.79, 25.61], [6.16, 3.69, 23.7], [0.52, 1.76, 21.84], [6.17, 3.69, 19.98], [4.27, 1.79, 33.21], [2.38, 3.69, 31.25], [4.27, 1.79, 29.33], [2.38, 3.69, 27.45], [4.27, 1.79, 25.61], [2.38, 3.69, 23.71], [4.23, 1.76, 21.83], [2.33, 3.71, 19.88], [0.49, 5.58, 33.21], [6.16, 7.47, 31.25], [0.49, 5.58, 29.33], [6.17, 7.47, 27.45], [0.49, 5.58, 25.61], [6.16, 7.47, 23.71], [0.52, 5.62, 21.84], [6.2, 7.44, 19.88], [4.27, 5.58, 33.21], [2.38, 7.47, 31.25], [4.27, 5.58, 29.33], [2.38, 7.47, 27.45], [4.27, 5.58, 25.61], [2.38, 7.47, 23.73], [4.23, 5.62, 21.83], [2.37, 7.47, 19.79]], "relaxed_positions_A": [[0.0, 7.57, 7.11], [1.26, 1.26, 8.83], [0.0, 0.0, 10.61], [1.26, 1.26, 12.36], [7.57, 7.56, 14.16], [1.25, 1.31, 15.87], [0.06, 0.09, 17.73], [0.0, 2.52, 7.11], [1.26, 3.78, 8.83], [0.0, 2.52, 10.61], [1.26, 3.79, 12.36], [7.58, 2.58, 14.16], [1.25, 3.83, 16.04], [0.08, 2.51, 17.88], [0.0, 5.05, 7.11], [1.26, 6.31, 8.83], [0.0, 5.05, 10.61], [1.26, 6.31, 12.36], [7.58, 5.05, 14.18], [1.24, 6.29, 15.97], [0.1, 5.17, 18.24], [2.52, 7.57, 7.11], [3.79, 1.26, 8.83], [2.52, 0.0, 10.61], [3.79, 1.26, 12.36], [2.51, 7.56, 14.14], [3.82, 1.3, 15.76], [2.59, 7.63, 17.46], [2.52, 2.52, 7.11], [3.79, 3.78, 8.83], [2.52, 2.52, 10.61], [3.79, 3.79, 12.36], [2.51, 2.57, 14.14], [3.83, 3.83, 15.92], [2.6, 2.49, 17.57], [2.52, 5.05, 7.11], [3.79, 6.31, 8.83], [2.52, 5.05, 10.61], [3.79, 6.31, 12.36], [2.51, 5.05, 14.16], [3.82, 6.3, 15.86], [2.61, 5.12, 17.74], [5.05, 7.57, 7.11], [6.31, 1.26, 8.83], [5.05, 0.0, 10.61], [6.31, 1.26, 12.36], [5.09, 7.56, 14.14], [6.35, 1.32, 15.92], [5.02, 0.07, 17.54], [5.05, 2.52, 7.11], [6.31, 3.78, 8.83], [5.05, 2.52, 10.61], [6.31, 3.79, 12.36], [5.09, 2.57, 14.15], [6.37, 3.84, 16.1], [5.02, 2.49, 17.66], [5.05, 5.05, 7.11], [6.31, 6.31, 8.83], [5.05, 5.05, 10.61], [6.31, 6.31, 12.36], [5.1, 5.05, 14.17], [6.36, 6.3, 16.02], [5.03, 5.14, 17.86], [0.24, 1.57, 33.02], [5.92, 3.46, 31.06], [0.24, 1.57, 29.14], [5.92, 3.46, 27.27], [0.24, 1.57, 25.43], [5.91, 3.45, 23.62], [0.23, 1.55, 21.81], [5.98, 3.51, 19.94], [4.03, 1.57, 33.02], [2.13, 3.46, 31.06], [4.03, 1.57, 29.14], [2.13, 3.46, 27.27], [4.03, 1.57, 25.43], [2.14, 3.45, 23.62], [4.01, 1.55, 21.79], [2.02, 3.5, 19.92], [0.24, 5.35, 33.02], [5.92, 7.25, 31.06], [0.24, 5.35, 29.14], [5.92, 7.25, 27.27], [0.24, 5.35, 25.43], [5.91, 7.25, 23.62], [0.23, 5.35, 21.85], [5.97, 7.13, 19.91], [4.03, 5.35, 33.02], [2.13, 7.25, 31.06], [4.03, 5.35, 29.14], [2.13, 7.25, 27.27], [4.03, 5.35, 25.43], [2.14, 7.25, 23.63], [4.01, 5.35, 21.81], [2.01, 7.13, 19.9]], "largest_force_eV_per_A": 0.037}, "notes_on_the_results": {"known_limit": "Where our DFT code holds a lanthanide's 4f shell in the core, it uses pslibrary's PAW files with an added f projector. That projector was set by agreement with VASP, so a repeat in VASP isn't wholly independent. "}, "run_times": ["structure search with the learned potential PET-MAD and D3 (95 atoms): 124 s on 16 vCPUs (AMD EPYC).", "r²SCAN+rVV10 relaxation of a slab in our DFT code, 5 runs (32 to 95 atoms): 30 to 267 s each on 16 vCPUs (AMD EPYC, Intel Xeon).", "r²SCAN+rVV10 single point of a slab in our DFT code, 5 runs (32 to 95 atoms): 17 to 227 s each on 16 vCPUs (AMD EPYC)."]}